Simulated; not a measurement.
{"material": "amorphous InTaO₄ on Si", "family": "amorphous insulators on silicon, germanium and other cubic channels", "design": {"channel": "Si", "host": "In", "guest": "Ta", "share": 0.5, "nitrogen": 0}, "what": "one cell of amorphous InTaO₄", "formula": "In18Ta18O72", "method": "Quenched from the melt with the learned potential PET-MAD, which also gave the vibrations, and relaxed with its cell in r²SCAN (our DFT code). The gap with vibrations is from one snapshot, so its difference from the gap at rest is noisy. A gap is at Γ. It passes over one filled level for every 20 anions, and up to as many empty ones that are spread over fewer than ten atoms. The optical permittivity is from r²SCAN in VASP.", "check_against_measurements": {"summary": "This method failed its check, against internal photoemission from one group on 12 channels and photoemission from seven groups on silicon. Between channels, a change in the insulator's conduction edge over the channel's valence edge was 0.68 eV off (root mean square), where 0.5 was allowed and predicting no change gives 0.70. A change of insulator was 0.69 eV off for electrons, against 0.64, and 0.87 for holes, against 0.92. Without silica, both were about twice as far off as predicting no change. Against internal photoemission, the conduction edges of insulators other than silica lay 0.5 eV too low on silicon, on average, and 0.5 eV too high on germanium. Barriers for holes were 0.7 eV too high on average, and Al₂O₃'s and HfO₂'s on silicon 0.9 to 2.3 eV too high. Nine of the alloy channels weren't compared, SiGe among them. The channel's gap, which the barrier for electrons subtracts, is unchecked, as are the density, the permittivity and the bonds.", "properties": {}}, "caveats": ["By our own rule, a cell is partly crystallised if its cations' strongest Bragg peak is over half a perfect crystal's. Glassy ones have 0.15 to 0.4 of it, and some lie between.", "The hybrid's gaps of these glasses can miss those of real films by about 2 eV either way. Silica's is 9.9 eV against a measured 8.9 (Afanas'ev and Stesmans, 2000)."], "quench_ps": 14.4, "partly_crystallised": false, "density_g_cm3": 6.96, "optical_permittivity_zz": 4.05, "gap_ev": {"r2scan": 2.864, "hse06": 3.912, "dielectric_dependent_pbe0": 4.628, "dielectric_dependent_pbe0_with_vibrations": 4.424}, "cations": {"In": {"anions_around": 5.278, "median_bond_angstrom": 2.155}, "Ta": {"anions_around": 5.611, "median_bond_angstrom": 1.962}}, "largest_force_left_ev_angstrom": 0.047, "structure_from_learned_potential": {"lattice_angstrom": [[11.59, 0.0, 0.0], [0.0, 11.59, 0.0], [0.0, 0.0, 11.59]], "sites_fractional": [["Ta", 0.0306, 0.3164, 0.9844], ["O", 0.6423, 0.8646, 0.1004], ["O", 0.3305, 0.792, 0.4484], ["Ta", 0.5927, 0.0431, 0.4512], ["In", 0.0984, 0.0534, 0.0958], ["Ta", 0.449, 0.5604, 0.1826], ["O", 0.7462, 0.3243, 0.7428], ["Ta", 0.7492, 0.8179, 0.5033], ["In", 0.102, 0.1472, 0.4145], ["O", 0.2101, 0.8761, 0.2519], ["In", 0.7206, 0.5593, 0.3081], ["O", 0.8841, 0.2392, 0.9889], ["O", 0.5671, 0.4841, 0.7263], ["In", 0.2398, 0.8779, 0.758], ["In", 0.8382, 0.0619, 0.2794], ["In", 0.4815, 0.288, 0.0665], ["Ta", 0.3994, 0.6523, 0.879], ["O", 0.8039, 0.5517, 0.6991], ["In", 0.1064, 0.1902, 0.7382], ["O", 0.8456, 0.6131, 0.184], ["O", 0.1752, 0.2162, 0.5687], ["O", 0.7221, 0.6676, 0.9946], ["O", 0.6469, 0.356, 0.0433], ["Ta", 0.8899, 0.4131, 0.7532], ["O", 0.0882, 0.1678, 0.9443], ["O", 0.5069, 0.9841, 0.31], ["In", 0.3604, 0.0988, 0.2914], ["O", 0.5303, 0.9335, 0.9027], ["O", 0.2863, 0.0802, 0.1188], ["O", 0.1391, 0.8901, 0.0269], ["O", 0.0973, 0.6834, 0.143], ["O", 0.0441, 0.974, 0.4712], ["O", 0.0492, 0.8594, 0.7831], ["O", 0.4077, 0.9599, 0.6611], ["Ta", 0.8561, 0.5809, 0.021], ["O", 0.46, 0.1304, 0.4689], ["O", 0.7663, 0.9547, 0.4072], ["O", 0.8065, 0.4726, 0.8999], ["O", 0.904, 0.5233, 0.3887], ["In", 0.7918, 0.0733, 0.976], ["O", 0.1253, 0.4779, 0.2871], ["O", 0.3946, 0.8685, 0.1004], ["O", 0.5746, 0.4618, 0.2491], ["O", 0.2346, 0.2427, 0.3171], ["Ta", 0.3892, 0.0035, 0.0057], ["O", 0.3506, 0.4776, 0.3404], ["O", 0.5583, 0.6686, 0.2596], ["O", 0.4875, 0.1292, 0.9868], ["O", 0.3271, 0.4204, 0.6142], ["In", 0.5973, 0.3015, 0.3341], ["O", 0.7713, 0.3587, 0.3038], ["O", 0.6849, 0.1471, 0.3687], ["In", 0.446, 0.7894, 0.5843], ["O", 0.7101, 0.484, 0.4899], ["O", 0.2525, 0.028, 0.4198], ["Ta", 0.2212, 0.776, 0.1208], ["O", 0.8897, 0.8206, 0.587], ["O", 0.9303, 0.9867, 0.048], ["O", 0.9872, 0.2846, 0.395], ["O", 0.7042, 0.116, 0.8236], ["O", 0.1575, 0.8324, 0.5927], ["O", 0.0242, 0.4171, 0.8549], ["In", 0.3155, 0.1014, 0.585], ["O", 0.6513, 0.077, 0.612], ["O", 0.9483, 0.4188, 0.6014], ["O", 0.4952, 0.6068, 0.5359], ["O", 0.7494, 0.1328, 0.143], ["O", 0.2262, 0.3004, 0.8164], ["Ta", 0.0145, 0.9211, 0.6272], ["Ta", 0.7903, 0.1639, 0.6778], ["Ta", 0.8777, 0.378, 0.4539], ["Ta", 0.3636, 0.3531, 0.7671], ["O", 0.0798, 0.74, 0.3884], ["O", 0.9357, 0.2425, 0.7459], ["In", 0.0105, 0.6161, 0.2837], ["Ta", 0.4133, 0.4734, 0.4903], ["O", 0.9603, 0.6752, 0.9537], ["In", 0.6396, 0.4045, 0.872], ["O", 0.4759, 0.5897, 0.0277], ["In", 0.5197, 0.8335, 0.2268], ["O", 0.2824, 0.7204, 0.9636], ["O", 0.0145, 0.0905, 0.2556], ["O", 0.4718, 0.3402, 0.8917], ["In", 0.53, 0.0618, 0.7689], ["O", 0.8007, 0.2452, 0.5391], ["O", 0.6656, 0.7281, 0.6224], ["In", 0.9742, 0.851, 0.942], ["O", 0.9336, 0.4299, 0.0821], ["O", 0.3302, 0.6679, 0.2001], ["O", 0.4715, 0.2275, 0.2325], ["O", 0.4218, 0.2017, 0.7108], ["O", 0.145, 0.3293, 0.1018], ["O", 0.3552, 0.7394, 0.7372], ["O", 0.5177, 0.3599, 0.4823], ["Ta", 0.6493, 0.8141, 0.9499], ["O", 0.3452, 0.5124, 0.827], ["O", 0.5845, 0.8778, 0.4975], ["O", 0.7615, 0.7124, 0.3939], ["Ta", 0.6637, 0.5635, 0.6232], ["Ta", 0.1845, 0.8546, 0.4205], ["In", 0.7952, 0.3117, 0.1306], ["O", 0.1558, 0.0286, 0.6875], ["O", 0.2981, 0.9955, 0.8796], ["O", 0.9029, 0.044, 0.6644], ["O", 0.7828, 0.888, 0.8968], ["O", 0.361, 0.4182, 0.1289], ["O", 0.5515, 0.7124, 0.8561], ["Ta", 0.2314, 0.3803, 0.2337]]}, "structure_after_r2scan": {"lattice_angstrom": [[11.162, 0.221, -0.031], [0.221, 11.939, -0.166], [-0.031, -0.166, 11.601]], "sites_fractional": [["Ta", 0.053, 0.3139, 0.9743], ["O", 0.6658, 0.8879, 0.0931], ["O", 0.341, 0.7922, 0.4401], ["Ta", 0.594, 0.0508, 0.4495], ["In", 0.0936, 0.0457, 0.0834], ["Ta", 0.4747, 0.5573, 0.1575], ["O", 0.7288, 0.3393, 0.7545], ["Ta", 0.7473, 0.8266, 0.496], ["In", 0.0915, 0.1398, 0.4084], ["O", 0.2172, 0.8615, 0.2469], ["In", 0.7244, 0.561, 0.3154], ["O", 0.8961, 0.2464, 0.9967], ["O", 0.5517, 0.5228, 0.7489], ["In", 0.2455, 0.8754, 0.7534], ["In", 0.8262, 0.0615, 0.2651], ["In", 0.4825, 0.2792, 0.0678], ["Ta", 0.4062, 0.6401, 0.8574], ["O", 0.798, 0.5657, 0.7174], ["In", 0.0949, 0.1824, 0.7348], ["O", 0.855, 0.6063, 0.1879], ["O", 0.1628, 0.207, 0.5676], ["O", 0.7381, 0.6799, 0.0016], ["O", 0.6357, 0.3766, 0.0703], ["Ta", 0.8793, 0.423, 0.7642], ["O", 0.089, 0.156, 0.9378], ["O", 0.5145, 0.9853, 0.303], ["In", 0.3565, 0.0937, 0.2883], ["O", 0.5375, 0.9386, 0.897], ["O", 0.2833, 0.0626, 0.1195], ["O", 0.1334, 0.8742, 0.0265], ["O", 0.1089, 0.6716, 0.1444], ["O", 0.037, 0.9695, 0.4664], ["O", 0.0521, 0.8624, 0.7758], ["O", 0.4071, 0.9528, 0.6643], ["Ta", 0.8742, 0.5819, 0.0242], ["O", 0.4496, 0.1305, 0.4655], ["O", 0.7634, 0.9527, 0.3946], ["O", 0.7951, 0.4784, 0.9166], ["O", 0.9119, 0.5208, 0.3954], ["In", 0.7942, 0.0977, 0.9748], ["O", 0.1205, 0.4596, 0.2689], ["O", 0.4087, 0.8589, 0.0933], ["O", 0.5549, 0.4807, 0.288], ["O", 0.2194, 0.2273, 0.307], ["Ta", 0.3965, 0.9926, 0.005], ["O", 0.327, 0.4407, 0.3729], ["O", 0.5892, 0.6701, 0.217], ["O", 0.4831, 0.1244, 0.9932], ["O", 0.3284, 0.4003, 0.6279], ["In", 0.5934, 0.3077, 0.3312], ["O", 0.7668, 0.3709, 0.3069], ["O", 0.6843, 0.1512, 0.3667], ["In", 0.4523, 0.7876, 0.5804], ["O", 0.7138, 0.4948, 0.506], ["O", 0.2488, 0.0198, 0.4147], ["Ta", 0.2266, 0.7659, 0.1144], ["O", 0.8802, 0.8369, 0.5944], ["O", 0.9214, 0.9863, 0.0331], ["O", 0.9772, 0.28, 0.3999], ["O", 0.7007, 0.1247, 0.8244], ["O", 0.1623, 0.8389, 0.586], ["O", 0.0146, 0.4318, 0.8621], ["In", 0.3093, 0.0919, 0.5836], ["O", 0.6477, 0.0889, 0.6108], ["O", 0.9439, 0.4215, 0.612], ["O", 0.4852, 0.5965, 0.5403], ["O", 0.7419, 0.1559, 0.1398], ["O", 0.1957, 0.3037, 0.835], ["Ta", 0.0132, 0.9315, 0.6254], ["Ta", 0.7819, 0.1838, 0.6814], ["Ta", 0.8759, 0.3853, 0.4639], ["Ta", 0.3432, 0.3445, 0.7815], ["O", 0.0822, 0.7382, 0.386], ["O", 0.9268, 0.2547, 0.7584], ["In", 0.0206, 0.6084, 0.2876], ["Ta", 0.4143, 0.4566, 0.5061], ["O", 0.9748, 0.6711, 0.9501], ["In", 0.6183, 0.4359, 0.8959], ["O", 0.5, 0.5612, 0.9954], ["In", 0.5469, 0.8368, 0.2164], ["O", 0.2983, 0.7087, 0.9573], ["O", 0.0078, 0.0813, 0.2473], ["O", 0.4706, 0.3305, 0.8914], ["In", 0.5274, 0.0623, 0.77], ["O", 0.7888, 0.2601, 0.5454], ["O", 0.6514, 0.7351, 0.6114], ["In", 0.9691, 0.8426, 0.9304], ["O", 0.9531, 0.4305, 0.0784], ["O", 0.3502, 0.6563, 0.1864], ["O", 0.4521, 0.2379, 0.2385], ["O", 0.3986, 0.1902, 0.7224], ["O", 0.1718, 0.3186, 0.0877], ["O", 0.355, 0.7274, 0.7248], ["O", 0.5326, 0.3503, 0.4959], ["Ta", 0.6609, 0.8165, 0.9456], ["O", 0.33, 0.501, 0.8307], ["O", 0.5831, 0.893, 0.4987], ["O", 0.7637, 0.7145, 0.3929], ["Ta", 0.6557, 0.578, 0.6341], ["Ta", 0.1866, 0.8527, 0.4145], ["In", 0.8073, 0.3274, 0.1337], ["O", 0.1569, 0.0264, 0.6873], ["O", 0.2925, 0.9831, 0.8865], ["O", 0.9084, 0.0656, 0.6617], ["O", 0.7883, 0.8683, 0.8676], ["O", 0.3735, 0.4239, 0.1382], ["O", 0.5518, 0.7225, 0.8606], ["Ta", 0.2444, 0.3659, 0.239]]}, "run_times": ["r²SCAN and HSE06 on the channel's crystal in our DFT code (8 atoms): 26 s on 16 vCPUs (Intel Xeon).", "melt, quench and vibrations of the glass with PET-MAD, 6 runs (108 atoms): 1,815 to 2,124 s each on 4 vCPUs (AMD EPYC).", "r²SCAN relaxation of the glass in our DFT code, 6 runs (108 atoms): 241 to 476 s each on 16 vCPUs (AMD EPYC).", "levels of the glass in our DFT code, once with HSE06 and twice with dielectric-dependent PBE0, 6 runs (108 atoms): 308 to 527 s each on 16 vCPUs (AMD EPYC, Intel Xeon).", "melt and quench of the insulator on the channel with PET-MAD, 10 runs (218 atoms): 458 to 1,276 s each on 16 vCPUs (AMD EPYC, Intel Xeon).", "r²SCAN relaxation of the stack in our DFT code, 10 runs (218 atoms): 118 to 453 s each on 16 vCPUs (AMD EPYC, Intel Xeon)."]}